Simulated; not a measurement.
{"formula": "Pa3WN7", "space_group": "C222_1", "property": "relaxed structure and formation energy", "method": {"name": "r²SCAN", "program": "dft", "known_error": "On compounds of Pa to Cm in our tests, with or without rVV10, it missed over 50 measured formation enthalpies by 0.07 to 0.08 eV per atom and 147 volumes by 2.2% on average. Its competing phases and elements may have used any of our builds. Put on one zero, their energies agreed within 0.13 meV per atom in nine of ten, but about one magnetic run in fifty ended in another state."}, "notes": ["A learned potential took the relaxation's first steps, and DFT finished it. No distortion of lower symmetry was looked for, except any that an order of spins or orbitals brings, so the crystal may be unstable against one.", "The values with spin–orbit coupling rest on a further run, with no atom moved. All the others leave it out. With Pa to Cm we haven't tested the coupling's effect on the formation energy against measurement, and it can differ much between functionals and between programs.", "The hull is built from a list of measured and predicted phases of these elements, in the same method. Most of those were relaxed by a learned potential and then loosely by DFT, which in a few left the potential's cell as it was.", "In our tests the cohesive energies of 22 transition metals missed by 0.4 eV per atom on average, and a compound carries its elements' errors in proportion.", "In our tests the cohesive energies of Th to Cm missed by up to 1 eV per atom.", "A label such as Pa1 counts that element's sites, in the structure's order.", "The formation energy is relative to tetragonal Pa, bcc W and N₂ molecules.", "Our list of phases has no other structure of this formula, so none was compared.", "Few compounds of Pa have been made, so a missing competing phase is likelier than usual.", "Protactinium has no stable isotope, so this crystal is radioactive.", "The gap in r²SCAN is typically 20 to 30% too narrow, by our tests."], "values": {"formation_energy_eV_per_atom": -1.55, "energy_above_hull_meV_per_atom": 17, "cohesive_energy_eV_per_atom": 7.06, "band_gap_eV": 1.33, "gap_is_direct": false, "least_direct_gap_eV": 1.46, "density_g_per_cm3": 10.84, "volume_Å3_per_atom": 13.57, "magnetic_order": "none", "formation_energy_with_spin_orbit_eV_per_atom": -1.567, "band_gap_with_spin_orbit_eV": 1.26, "least_direct_gap_with_spin_orbit_eV": 1.37, "dimensions_of_bonding": 3, "is_polar": false, "nearest_neighbours_Å": {"W–N": 1.87, "Pa–N": 2.22}, "neighbours": {"Pa1": "8 N (4 at 2.31, 2 at 2.39 and 2 at 2.87 Å), 8 Pa at 3.62 to 3.78 Å and 2 W at 3.71 and 3.81 Å [distorted PaN₈ cube]", "Pa2": "7 N at 2.22 to 2.48 Å, 2 W at 3.45 and 3.67 Å and 6 Pa at 3.50 to 3.78 Å", "W": "6 N (2 at 1.87, 2 at 2.01 and 2 at 2.28 Å) and 8 Pa at 3.45 to 3.90 Å [WN₆ octahedron, uneven bonds, angles 73 to 99°]", "N1 and N3": "4 Pa at 2.22 to 2.39 Å", "N2": "2 W at 2.01 Å (138° apart) and 2 Pa at 2.48 Å", "N4": "1 W at 1.87 Å and 3 Pa (1 at 2.28, 1 at 2.43 and 1 at 2.87 Å)", "N5": "3 Pa (1 at 2.27, 1 at 2.31 and 1 at 2.35 Å) and 1 W at 2.28 Å"}, "shortest_distances_of_other_pairs_Å": {"W–W": 3.75}, "lowest_mixture_of_other_formulas": [{"formula": "Pa6WN12", "space_group": "R-3", "share_of_atoms": 0.864, "formation_energy_eV_per_atom": -1.74, "structure_is_from": "OQMD"}, {"formula": "W2N3", "space_group": "Cm", "share_of_atoms": 0.114, "formation_energy_eV_per_atom": -0.562, "structure_is_from": "the Materials Project"}, {"formula": "N2", "space_group": "Pa-3", "share_of_atoms": 0.023, "formation_energy_eV_per_atom": -0.016, "structure_is_from": "the Materials Project"}], "energy_above_that_mixture_meV_per_atom": 17}, "structure": {"cell": {"a": 7.526, "b": 10.609, "c": 7.48}, "sites": [["Pa", "4a", 0.0276, 0, 0], ["Pa", "8c", 0.2327, 0.2672, 0.7582], ["W", "4a", 0.5211, 0, 0], ["N", "4b", 0, 0.1256, 0.25], ["N", "4b", 0, 0.5677, 0.25], ["N", "4b", 0, 0.8614, 0.25], ["N", "8c", 0.1916, 0.3746, 0.0421], ["N", "8c", 0.2235, 0.3733, 0.482]], "relaxed_in": "r²SCAN", "before_relaxation": {"source": "a calculated one from the Alexandria database", "space_group": "C222_1", "cell": {"a": 7.542, "b": 10.643, "c": 7.511}, "sites": [["Pa", "4a", 0.0262, 0, 0], ["Pa", "8c", 0.2326, 0.2673, 0.7579], ["W", "4a", 0.5203, 0, 0], ["N", "4b", 0, 0.1253, 0.25], ["N", "4b", 0, 0.5691, 0.25], ["N", "4b", 0, 0.8617, 0.25], ["N", "8c", 0.1942, 0.3745, 0.0418], ["N", "8c", 0.224, 0.3733, 0.4819]]}}, "notes_on_the_results": {"notes": ["Through its 8 N, Pa1 shares edges with 10 Pa and 2 W. Through its 7 N, Pa2 shares edges with 7 Pa and 2 W, and corners with 1 Pa and 2 W. Through its 6 N, W shares edges with 6 Pa, and corners with 4 Pa and 2 W (W–N–W 138°).", "No moments survive from a start with parallel spins.", "The band gap is indirect, from a point near k = (0, 0.4, 0) to Γ. At their nearest, the two edges' k-points lie 0.24 Å⁻¹ apart. The least direct gap lies at a point near k = (0, 0.2, 0). Here k is in the reciprocal axes of the conventional cell."]}, "run_times": {"relaxation_and_ground_state": ["The learned potential PET-MAD, first guess at the structure, which DFT may not use (22 atoms): 19 s on 4 vCPUs (Intel Xeon).", "r²SCAN single point, 3 runs (22 atoms): from 16 s (3×3×3 k-mesh) to 44 s (128 k-points) on 4 vCPUs (Intel Xeon), summing to 1.7 min.", "r²SCAN relaxation (22 atoms, 36 k-points, 7 steps): 18 s on 16 vCPUs (Intel Xeon).", "r²SCAN single point with band energies (22 atoms, 36 k-points, bands at 54 k-points): 26 s on 16 vCPUs (Intel Xeon).", "r²SCAN single point with band energies, 2 runs (22 atoms, 36 k-points): 29 s (bands at 12 k-points) and 29 s (bands at 10 k-points) on 4 vCPUs (Intel Xeon).", "r²SCAN+SOC single point with band energies (22 atoms, 3×3×3 k-mesh, bands at 12 k-points): 27 s on 16 vCPUs (Intel Xeon).", "Together these used 31 vCPU-minutes."]}}